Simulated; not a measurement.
{"fragment": "PH3", "formula": "PH3", "face": "IrAl(110)", "about": "Part of a network of reactions for the thermal atomic layer deposition of IrAl on itself. The slab was cut from the crystal at rev-vdW-DF2's lattice (a = 3.006 Å), and is 6.5 Å thick, with its lowest 50% of atoms held and Al and Ir outermost. In rev-vdW-DF2 it had the lowest surface energy, by only 1 to 3%, of 8 endings of 5 low-index faces that aren't polar, each in its smallest cell, at chemical potentials midway between those of the film's equilibria with its two neighbouring solids. In rev-vdW-DF2's tests of this slab with Cl, CO and an adatom, a finer k-mesh than the energies' moved an energy of adsorption by up to 0.04 eV (2.2%), a wider cell (where the site was the same) by 0.02 eV (1.0%), and more held layers by 0.08 eV (4.1%), where the percentages are of those energies' mean size.", "method": "Plane-wave PAW DFT. rev-vdW-DF2 made the structures and vibrations, from starts that learned potentials proposed, and r²SCAN+rVV10, optB88-vdW and RPBE are single points on those structures. optB88-vdW is close kin to rev-vdW-DF2, so their agreement shows little, and RPBE has no dispersion, so it binds large fragments too weakly. A star marks what is adsorbed. Each fragment is alone in its cell on a clean face, where a film that grows is crowded and rough. Energies are electronic, with no zero-point energy unless they say so. The slab is Al32Ir32, with its lowest 32 atoms held, in a cell of 1.02 nm² by 22.5 Å, with a dipole correction. Its k-mesh is 2×2 shifted for structures and 3×3 for energies, which are extrapolated from a Gaussian smearing of 0.2 eV. Each energy had a search for lower electronic states. rev-vdW-DF2's also tested for a magnet, and the other methods have spin only where it found one. Free molecules and solids were relaxed in rev-vdW-DF2 too, in cells and meshes of their own, and each method has one cutoff for them and the slab. Atoms count as bonded within 1.22 times the sum of their covalent radii plus 0.1 Å, and hollows of different stacking aren't told apart. Wavenumbers are with the slab held still, so by the reduced mass the stretch of a bond to one of its atoms is too low, by up to about half where that atom is much the lighter.", "search": "The learned potential PET-MAD relaxed 32 starts, which were made by docking it at random sites. It then tried 16 changes to the lowest. Another learned potential relaxed 96 more starts. DFT relaxed 3 of the proposed structures.", "known_errors": ["Against 9 binding energies of H, O and small molecules on Ru, Rh and Ir, derived from measurements, the mean absolute error was 0.33 eV (29% of the mean size) in rev-vdW-DF2, 0.49 (43%) in r²SCAN+rVV10, 0.33 (29%) in optB88-vdW and 0.29 (25%) in RPBE. In rev-vdW-DF2, all of them were too strong. RPBE's error is mostly that of NH₃ and two alkanes, which it binds too weakly or not at all. In rev-vdW-DF2, 7 differences between them of over 0.2 eV (0.61 on average) were 25% off, and 100% had the right sign. So rev-vdW-DF2 missed our pass mark (0.2 eV and 25%, with differences under 50% off and 85% right in sign). Trends between faces are barely tested. No measured case had a halogen, a precursor or a large ligand, or was on Mo or a compound.", "A random 75 early fragments were searched again, about three times as hard and from another seed. In rev-vdW-DF2 that found a state over 0.1 eV lower (3% of a mean formation energy) in 6 of them, by at most 0.8 eV. The larger ones among them had had about 50 to 65 starts on PET-MAD, where later ones have 112."], "first_starts_that_became_something_else_on_PET-MAD": {"PH* + 2 H*": 17, "PH2* + H*": 4}, "adsorption_energy_eV": {"reaction": "PH3(g) → PH3*", "rev-vdW-DF2": -1.79, "r²SCAN+rVV10": -2.08, "optB88-vdW": -1.73, "RPBE": -1.3, "range": "0.78 eV, 45% of their mean size (0.35 eV without RPBE)", "signs": "agree"}, "desorption": {"about": "Whole, by detailed balance with an ideal gas, assuming that every collision sticks with no barrier, on 15 sites a nm². It may react sooner. The adsorbate's atoms vibrate harmonically on a rigid slab, with imaginary modes and those under 50 cm⁻¹ raised to that, which understates the entropy of what is loosely bound.", "°C": [200, 300, 400], "rev-vdW-DF2_zero_point_change_on_adsorbing_eV": 0.11, "free_energy_of_adsorption_at_10_Pa_eV": {"rev-vdW-DF2": [-0.59, -0.36, -0.13], "r²SCAN+rVV10": [-0.88, -0.65, -0.42], "optB88-vdW": [-0.52, -0.29, -0.07], "RPBE": [-0.1, 0.13, 0.36]}, "log10_rate_constant_per_s": {"rev-vdW-DF2": [-2.1, 0.9, 3.1], "r²SCAN+rVV10": [-5.2, -1.6, 0.9], "optB88-vdW": [-1.4, 1.5, 3.6], "RPBE": [3.1, 5.2, 6.7], "range": [8.3, 6.8, 5.8], "range_without_RPBE": [3.8, 3.1, 2.7]}}, "in_rev-vdW-DF2": {"bonded": "P to 1 Ir", "bonds_to_the_slab_Å": {"P1–Ir(s)": [2.26]}, "own_bonds_Å": {"P1–H2": 1.42, "P1–H3": 1.42, "P1–H4": 1.42}, "bader_charge_e": 0.24, "bader_charges_e": {"P1": 1.63, "H2": -0.46, "H3": -0.47, "H4": -0.46}, "work_function_eV": {"clean": 5.22, "with_it": 4.57}, "d_band_centre_of_the_bonded_atoms_when_clean_eV": -1.69, "largest_move_of_a_slab_atom_Å": 0.18, "wavenumbers_cm-1": "60 82 92 331 590 604 1025 1084 1088 2318 2329 2338", "poses_and_their_eV_above_it_on_the_structures_mesh": [["P to 1 Ir", 0.0], ["P to 1 Al", 1.27]], "structure_Å": "P1 0.00 0.00 2.19; H2 -0.64 1.07 2.89; H3 1.24 0.05 2.89; H4 -0.59 -1.08 2.90; Ir(s) -0.01 -0.04 -0.07"}, "run_times": ["a search for a fragment's poses with the learned potential PET-MAD (68 atoms): 119 s on 16 vCPUs (Intel Xeon).", "relaxations with a learned potential, and not DFT (68 atoms): 13 s on one shared H100.", "rev-vdW-DF2 relaxation of a slab, 4 runs (64 to 68 atoms): 18 to 184 s each on 16 vCPUs (AMD EPYC, Intel Xeon).", "rev-vdW-DF2 single point on a slab, with a search for lower electronic states, 3 runs (64 to 68 atoms): 18 to 173 s each on 16 vCPUs (AMD EPYC).", "r²SCAN+rVV10 single point on a slab, with a search for lower electronic states, 2 runs (64 to 68 atoms): 67 to 91 s each on 16 vCPUs (AMD EPYC).", "optB88-vdW single point on a slab, with a search for lower electronic states, 2 runs (64 to 68 atoms): 24 to 26 s each on 16 vCPUs (AMD EPYC).", "RPBE single point on a slab, with a search for lower electronic states, 2 runs (64 to 68 atoms): 18 to 23 s each on 16 vCPUs (AMD EPYC).", "rev-vdW-DF2 force constants of an adsorbate by finite differences in the DFT code (68 atoms): 414 s on 16 vCPUs (Intel Xeon)."]}